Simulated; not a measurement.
{"formula": "Fe5Ga3Sn2", "space_group": "Cmcm", "property": "orbital make-up of the electronic states", "method": {"name": "r²SCAN, with Löwdin's projections of the states", "program": "our DFT code", "known_error": "In our tests on 61 crystals, our DFT code and VASP agreed within 0.05 eV on a centre and 1 point on a share nine times in ten, but another choice of orbitals often changes a share by 10 to 60% of itself, and typically moves a centre by 0.1 eV, or by 0.3 for an early metal's d and 0.7 for a metal's p."}, "notes": ["Our DFT code projects the states on free atoms' orbitals, made orthogonal by Löwdin's method, and our own script averages over energy, so counts and shares are approximate.", "A shell's centre is the mean energy of the middle 80% of its filled states, over all its element's atoms, and its marks are the means around their 10% and 90% points. Its count includes its share of the bonds, so a formally empty shell has one too.", "Energies are from the Fermi level, and states are counted down to −12 eV, or −17 for Ga 4s, Ga 4p, Sn 5s and Sn 5p. A shell may have gaps between its marks, so its centre is a mean and needn't be a level. Weight in a distant band can pull a mark far out, and the centre too.", "Densities of states are of both spins, and are converged to about 5%, except beside narrow peaks and in dips. Those at the Fermi level are averaged over about 0.1 eV, so beside a steep edge they take in its tail.", "The rest of the states lies in shells that aren't named, such as most elements' outer s, or in no orbital, as between the atoms. Most metals' empty p shells aren't projected on, so their neighbours' counts and shares take in part of that weight.", "These states are calculated without spin–orbit coupling, which would split Sn 5p.", "The remaining notes are on the crystal's structure and ground state.", "r²SCAN puts the magnetic metals Cr, Fe and Co too low in energy beside many of their compounds, so one that has been made can seem unstable, most of all where that element is among its competing phases. r²SCAN puts grey tin, the reference for Sn, about 0.1 eV per atom too far below white tin, the metal (against the real difference in Mehl et al., arXiv:2010.07168). So a metal's formation energy can be about 0.1 eV too high for each Sn atom, as our fit to measured intermetallics also finds, with a wide scatter. That changes its energy above the hull only where elemental Sn is a competing phase.", "r²SCAN can give a metal moments that are too large, or that the real one lacks, and can choose the wrong order."], "values": {"filled_shells": {"Fe 3d": {"electrons_per_atom": 6.8, "centre_eV": -2.75, "lower_mark_eV": -4.6, "upper_mark_eV": -0.9}, "Ga 4s": {"electrons_per_atom": 1.2, "centre_eV": -6.84, "lower_mark_eV": -9.8, "upper_mark_eV": -2.7}, "Ga 4p": {"electrons_per_atom": 2.3, "centre_eV": -3.83, "lower_mark_eV": -8.5, "upper_mark_eV": -1.0}, "Sn 5s": {"electrons_per_atom": 1.4, "centre_eV": -8.22, "lower_mark_eV": -10.6, "upper_mark_eV": -3.4}, "Sn 5p": {"electrons_per_atom": 2.9, "centre_eV": -3.86, "lower_mark_eV": -7.5, "upper_mark_eV": -1.1}}, "states_at_the_fermi_level_per_eV_per_atom": 0.49, "mean_states_per_eV_per_atom_in_ranges_from_the_fermi_level": {"−1.5 to 0 eV": 0.65, "−0.3 to 0 eV": 0.42, "0 to 0.3 eV": 0.47, "0 to 1.5 eV": 0.78}, "shares_at_the_fermi_level_percent": {"Fe 3d": 69, "Ga 4p": 13, "Sn 5p": 8, "Ga 4s": 3, "Sn 5s": 1, "the rest": 6}, "states_at_the_fermi_level_per_eV_per_atom_of_its_element": {"Fe 3d": 0.67, "Ga 4s": 0.05, "Ga 4p": 0.21, "Sn 5s": 0.032, "Sn 5p": 0.2}}, "structure": {"cell": {"a": 4.272, "b": 12.215, "c": 11.739}, "sites": [["Fe", "4c", 0, 0.3354, 0.25], ["Fe", "8f", 0, 0.1523, 0.1324], ["Fe", "8f", 0, 0.4754, 0.6112], ["Ga", "4a", 0, 0, 0], ["Ga", "8f", 0, 0.3224, 0.0245], ["Sn", "4c", 0, 0.7084, 0.25], ["Sn", "4c", 0, 0.9629, 0.25]], "relaxed_in": "r²SCAN", "starting_structure": "a guess, made by putting other elements into another crystal's structure, and relaxing or resizing it with learned potentials"}, "ground_state": {"method": "r²SCAN", "program": "our DFT code", "energy_above_hull_meV_per_atom": 130, "magnetic_order": "ferromagnetic"}, "notes_on_the_results": {"notes": ["Within 1.5 eV of the Fermi level the density of states, per eV and atom and averaged over about 0.1 eV, is highest (1.15) at −1.25 eV. Within 1.5 eV of the Fermi level it is lowest (0.38) at −0.25 eV."]}, "run_times": {"this_property": ["Our DFT code, r²SCAN single point with density of states (20 atoms, 243 k-points, 1,536-point k-mesh for the density of states, spin-polarised): 3.6 min on 16 vCPUs (AMD EPYC)."]}}